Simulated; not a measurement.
{"formula": "Ti4NbS8", "space_group": "R-3m", "property": "Bader charges", "method": {"name": "r²SCAN, with Bader's analysis of the density", "program": "our DFT code", "known_error": "In our tests on over 100 crystals, our DFT code's and VASP's mean charges of an element differed by 0.01 e in the median, and by about 0.3 e at most, in perchlorates, where our DFT code's match a calculation with all the electrons."}, "notes": ["Sites are numbered by element in the order of the structure's list, and are given only where an element's atoms differ by 0.05 e or more.", "A Bader charge is not an oxidation state: in a salt it's usually smaller, and in an alloy it also counts how the atoms share the space.", "Our own script averages the atoms' charges, and gives any maximum of the density on a bond between two like atoms of a non-metal or metalloid to those atoms.", "Electrons between the atoms, as in an electride, count as an atom's unless the density has a maximum there."], "caution": "The crystal's structure or ground state is in some doubt; see the notes after the results.", "values": {"mean_charges_e": {"Ti": 1.74, "Nb": 1.79, "S": -1.1}, "charges_of_unlike_sites_e": {"S1": -1.02, "S2": -1.12}, "mean_basin_volumes_Å3": {"Ti": 9.1, "Nb": 12.7, "S": 23.3}}, "structure": {"cell": {"a": 6.903, "c": 17.106}, "sites": [["Ti", "3a", 0, 0, 0], ["Ti", "9e", 0.5, 0, 0], ["Nb", "3b", 0, 0, 0.5], ["S", "6c", 0, 0, 0.2535], ["S", "18h", 0.1638, 0.8362, 0.0841]], "relaxed_in": "r²SCAN", "starting_structure": "a calculated one from the Alexandria database"}, "ground_state": {"method": "r²SCAN", "program": "our DFT code", "energy_above_hull_meV_per_atom": 63, "magnetic_order": "ferromagnetic", "kind_of_order_is_decided_in_this_method": false}, "notes_on_the_results": {"notes": ["The remaining notes are on the crystal's structure and ground state.", "The magnetic order is undecided, since the lowest states are too close to rank with confidence. DFT often gives a metal weak moments that the real one lacks, so this one's may not be real."]}, "run_times": {"this_property": ["Our DFT code, r²SCAN single point with Bader charges (13 atoms, 7×7×7 k-mesh, spin-polarised): 34 s on 16 vCPUs (AMD EPYC)."]}}